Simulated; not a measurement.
{"formula": "Ni5PdSbTe2", "space_group": "I4mm", "property": "plasma frequency and Fermi velocity", "method": {"name": "r²SCAN", "program": "The DFT code and BoltzTraP2 26.3.1", "known_error": "In our tests on 28 metals, its plasma frequencies missed the measured ones by 13% in the median and were mostly too high, most of all in the magnets Fe and FeSn, at 1.7 and 2.6 times the measured."}, "notes": ["BoltzTraP2 interpolated the bands from 157 irreducible k-points. The sums over the Fermi surface are at 300 K, without spin–orbit coupling. The plasma frequency is Drude's, unscreened. All electrons are taken to have one mean free path λ, which isn't calculated. Correlations that make electrons heavier are left out."], "values": {"plasma_frequency_eV": 4.11, "rms_fermi_velocity_1e5_m_per_s": 4.68, "resistivity_times_mean_free_path_1e-16_ohm_m2": 13.8, "lowest_plasma_frequency_eV": 1.56, "highest_plasma_frequency_eV": 4.91, "resistivity_times_mean_free_path_along_best_axis_1e-16_ohm_m2": 9.7, "resistivity_times_mean_free_path_along_worst_axis_1e-16_ohm_m2": 91.1}, "structure": {"cell": {"a": 3.887, "c": 19.266}, "sites": [["Ni", "2a", 0, 0, 0], ["Ni", "4b", 0, 0.5, 0.0871], ["Ni", "4b", 0, 0.5, 0.4117], ["Pd", "2a", 0, 0, 0.3064], ["Sb", "2a", 0, 0, 0.4992], ["Te", "2a", 0, 0, 0.1673], ["Te", "2a", 0, 0, 0.8249]], "relaxed_in": "r²SCAN", "starting_structure": "a calculated one, made by putting other elements into a structure from the Materials Project or the Crystallography Open Database and relaxing it with the learned potential PET-OMat"}, "ground_state": {"method": "r²SCAN", "program": "dft", "energy_above_hull_meV_per_atom": 32, "magnetic_order": "none"}, "notes_on_the_results": {"notes": ["The plasma frequency is 4.91 eV in the ab plane and 1.56 along c, with a root mean square of 4.11. On their own k-mesh, these sums have 0.48 states per eV and atom at the Fermi level.", "The resistivity times λ is 9.70 × 10⁻¹⁶ Ω m² in the ab plane and 91.1 along c, with a harmonic mean of 13.8."]}, "run_times": {"this_property": ["r²SCAN single point with band energies (9 atoms, 288 k-points, bands at 65 k-points): 32 s on 4 vCPUs (AMD EPYC).", "r²SCAN single point with band energies, 2 runs (9 atoms, 288 k-points): 14 s (bands at 157 k-points) and 26 s (bands at 320 k-points) on 16 vCPUs (AMD EPYC).", "BoltzTraP2, band interpolation and Boltzmann transport, 2 runs (9 atoms): 4 s (7 bands, 157 irreducible k-points) and 5 s (6 bands, 65 irreducible k-points) on 4 vCPUs (AMD EPYC).", "Together these used 13 vCPU-minutes."]}}